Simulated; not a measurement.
{"formula": "SrPdP2O7", "space_group": "Imma", "property": "dielectric response", "method": {"name": "r²SCAN perturbation theory, at 0 K", "program": "dft"}, "notes": ["In our tests on crystals that have gaps under 1.5 eV and no Pb or Bi, the electronic permittivity was up to 40% off.", "The indices and the reflectance, at normal incidence, hold well below the gap and above the vibrations, and the polarisability is by Clausius and Mossotti's relation. A single permittivity is a mean over directions, and the single index and the reflectance follow from the mean electronic permittivity. The principal indices are listed lowest first, and the birefringence is their spread.", "Tensors have x along a and y in the plane of a and b, and a Born tensor is that of the atom at its site's listed position, with a row for each direction of the field. An element's sites are numbered in the structure's order.", "The listed frequencies are harmonic, at Γ and transverse, with each degenerate set given once, and a negative one is imaginary. Stability away from Γ wasn't calculated."], "caution": "Some of these results are doubtful; see the notes after them.", "values": {"static_permittivity": null, "electronic_permittivity": 3.2, "ionic_permittivity": null, "refractive_index": 1.79, "principal_refractive_indices": [1.765, 1.771, 1.828], "birefringence": 0.063, "reflectance_below_the_gap": 0.08, "electronic_polarisability_Å3_per_formula_unit": 15.1, "static_permittivity_tensor": null, "electronic_permittivity_tensor": [[3.14, 0, 0], [0, 3.11, 0], [0, 0, 3.34]], "born_charges_e": [{"site": "Sr", "mean": 2.84, "tensor": [[2.55, 0, 0], [0, 3.14, -0.53], [0, 0.08, 2.82]]}, {"site": "Pd", "mean": 1.52, "tensor": [[0.69, 0, -0.65], [0, 1.73, 0], [-0.35, 0, 2.14]]}, {"site": "P", "mean": 3.47, "tensor": [[3.73, 0, 0], [0, 3.09, -0.31], [0, -0.28, 3.61]]}, {"site": "O1", "mean": -1.53, "tensor": [[-0.96, 0, 0], [0, -2.34, 0], [0, 0, -1.3]]}, {"site": "O2", "mean": -1.74, "tensor": [[-1.24, 0, 0], [0, -1.73, 0.83], [0, 0.82, -2.24]]}, {"site": "O3", "mean": -1.58, "tensor": [[-1.81, -0.01, 0.6], [0, -1.31, 0.5], [0.56, 0.65, -1.6]]}], "infrared_active_frequencies_cm-1": [-22, 100, 107, 109, 143, 143, 173, 175, 182, 227, 239, 276, 280, 343, 346, 399, 472, 485, 506, 602, 620, 639, 734, 885, 966, 980, 985, 1209, 1217], "permittivity_that_each_adds": null, "other_optical_frequencies_cm-1": [73, 102, 111, 112, 139, 177, 179, 187, 206, 272, 290, 290, 293, 310, 371, 404, 423, 460, 482, 524, 561, 588, 596, 614, 650, 757, 890, 959, 988, 990, 1013, 1059, 1202, 1237], "highest_polar_longitudinal_frequency_cm-1": 1262}, "structure": {"cell": {"a": 5.973, "b": 13.434, "c": 7.449}, "sites": [["Sr", "4a", 0, 0, 0], ["Pd", "4c", 0.25, 0.25, 0.25], ["P", "8h", 0, 0.1437, 0.553], ["O", "4e", 0, 0.25, 0.6533], ["O", "8h", 0, 0.0629, 0.6891], ["O", "16j", 0.2147, 0.1416, 0.4372]], "relaxed_in": "r²SCAN", "starting_structure": "a calculated one from the Materials Project"}, "ground_state": {"method": "r²SCAN", "program": "dft", "energy_above_hull_meV_per_atom": 0, "magnetic_order": "none"}, "notes_on_the_results": {"notes": ["The least direct gap is only 0.94 eV in r²SCAN, whose gaps are usually too narrow, so the electronic permittivity and the figures that grow with it may be too large. In our tests r²SCAN's ε∞ was 7% above measurement in GaAs, but 29% in Cu₂O, whose band edge has d states.", "The static permittivity is too unsure to count as a result. A polar vibration, at 22i cm⁻¹, is too near zero to tell whether the crystal would distort, since for such a vibration a real frequency under 25 cm⁻¹ can't be told from an imaginary one. From the electrons and the real vibrations alone, the static permittivity would be 6.82 along a, 6.61 along b and 6.50 along c, with a mean of 6.65. That leaves out a polar vibration that came out imaginary or at zero, so a real crystal's value may be far higher for a field along that vibration's dipole.", "The lowest optical vibration's kinetic energy is 48% O, 28% Pd and 19% Sr, and the highest one's 59% O and 41% P.", "By site, the lowest vibration's kinetic energy is 31% O2, 28% Pd, 19% Sr and 14% O3.", "The structure's symmetry forbids piezoelectricity.", "The remaining notes are on the crystal's structure and ground state.", "The crystal's relaxation began in space group Pnma with 44 atoms in the primitive cell, and ended within 0.03 Å of the higher symmetry of space group Imma.", "In our tests on compounds of Rh, Ir, Pd, Pt or Au with oxygen or a halogen, so narrow a gap in r²SCAN was typically 45 to 65% narrower than HSE06's, which may itself be too wide."], "on_the_method": {"known_error": "In our tests against measurements, in r²SCAN, electronic permittivities under 5, in transition metals' compounds, were typically 10% off (4 crystals)."}}, "run_times": {"this_property": ["r²SCAN DFPT Γ-point phonons, permittivity and Born charges with their ground state (22 atoms, 96 k-points, further k-points of its own for the field's response): 3.5 min on 16 vCPUs (Intel Xeon)."]}}